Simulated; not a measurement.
{"formula": "Sr3As", "space_group": "R-3m", "property": "Bader charges", "method": {"name": "r²SCAN+rVV10, with Bader's analysis of the density", "program": "our DFT code", "known_error": "In our tests on over 100 crystals, our DFT code's and VASP's mean charges of an element differed by 0.01 e in the median, and by about 0.3 e at most, in perchlorates, where our DFT code's match a calculation with all the electrons."}, "notes": ["Sites are numbered by element in the order of the structure's list, and are given only where an element's atoms differ by 0.05 e or more.", "A Bader charge is not an oxidation state: in a salt it's usually smaller, and in an alloy it also counts how the atoms share the space.", "Our own script averages the atoms' charges, and gives any maximum of the density on a bond between two like atoms of a non-metal or metalloid to those atoms."], "caution": "Some of these results are doubtful; see the notes after them.", "values": {"mean_charges_e": null}, "structure": {"cell": {"a": 4.509, "c": 32.516}, "sites": [["Sr", "3a", 0, 0, 0], ["Sr", "6c", 0, 0, 0.2159], ["As", "3b", 0, 0, 0.5]], "relaxed_in": "r²SCAN+rVV10", "starting_structure": "a calculated one from the Alexandria database"}, "ground_state": {"method": "r²SCAN+rVV10", "program": "our DFT code", "energy_above_hull_meV_per_atom": 108, "magnetic_order": "ferromagnetic", "kind_of_order_is_decided_in_this_method": false}, "notes_on_the_results": {"notes": ["A run for this analysis departs from the ground state's: a moment differs by 0.48 μB. So one of the two isn't converged, or they are in different states. For that reason its figures, which follow, don't count as the crystal's values.", "Bader charges, in e, as each element's mean: Sr +0.70 and As −2.09.", "Where an element's atoms differ, their charges by site are: Sr1 −0.53 and Sr2 +1.31.", "The atoms' regions have mean volumes, in Å³, of: Sr 46.9 and As 50.1.", "The remaining notes are on the crystal's structure and ground state.", "The magnetic order is undecided, since no order with opposed spins was tried. DFT often gives a metal weak moments that the real one lacks, so this one's may not be real."]}, "run_times": {"this_property": ["Our DFT code, r²SCAN+rVV10 single point with Bader charges (4 atoms, 1,250 k-points, spin-polarised): 1.9 min on 16 vCPUs (Intel Xeon)."]}}